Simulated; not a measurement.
{"material": "amorphous Tm₀.₈Y₀.₂O₁.₅ on monolayer WS₂", "family": "amorphous insulators on monolayer channels", "design": {"channel": "WS2", "host": "Tm", "guest": "Y", "share": 0.2, "nitrogen": 0}, "what": "one periodic stack of partly crystallised Tm₀.₈Y₀.₂O₁.₅ and monolayer WS₂, with two interfaces", "formula": "Tm35W12Y9H8O70S24", "method": "A stack is periodic, with one perfect trigonal prismatic sheet of 12 formula units between the two faces of a film of the insulator. The film was melted and quenched alone by the learned potential PET-MAD, with every mass set to 25 u, and four hydrogens on each face, which extra anions balance (two H₂O in an oxide). Restraints kept it within 21 Å, the anions apart, and each hydrogen on an anion near its face. That potential, with D3's dispersion, laid the sheet on the film and set the stack's height. Then r²SCAN+rVV10 relaxed its atoms for up to about eight steps at Γ, and r²SCAN at one other k-point lined up the sheet and the film's middle by the potentials at their atoms. The insulator's edges are medians over 6 cells of the glass alone, which PET-MAD quenched and r²SCAN relaxed. They are from PBE0 with 1/ε∞ of exact exchange, in one snapshot of PET-MAD's zero-point and 300 K vibrations. The sheet is cut from the 2H crystal, as r²SCAN+rVV10 relaxes that. Its edges are the free sheet's in HSE06, each moved as spin–orbit coupling moves r²SCAN's. The code is our DFT code, but for the crystal, the spin–orbit shifts and the glass's ε∞, which are VASP's.", "check_against_measurements": {"summary": "This method failed its check, against 20 barriers for holes by photoemission on MoS₂ and WS₂ of one or more layers. A change of insulator was 1.31 eV off (root mean square), where 0.5 was allowed and predicting no change gives 1.28. The values were 1.0 eV off, and the worst, one each of TiO₂ and ZnO, 2.5 eV. Three changes of channel on silica were 0.95 eV off, against 0.57. Six conduction edges by internal photoemission were from 0.4 eV too low to 1.4 eV too high. These figures are from before hydrogen was tethered to the anions in the melt. The channel's gap, which the barrier for electrons subtracts, is unchecked, as are the density, the permittivity and the bonds.", "properties": {}}, "known_limit": "Where our DFT code holds a lanthanide's 4f shell in the core, it uses pslibrary's PAW files with an added f projector. That projector was set by agreement with VASP, so a repeat in VASP isn't wholly independent.", "caveats": ["The barriers rest on the dipoles of the film's faces, which the potential and the assumed amount of hydrogen set, and the standard errors leave that out. The potential feels no long-range field, and nothing keeps a film unpolarised. So a stack's barriers are for the film's middle, between faces whose own can differ by 2 eV. An insulator that is grown on a sheet may meet it quite differently, and its screening of the sheet's gap isn't included.", "A stack has a gap if r²SCAN gives it over 0.3 eV at its one k-point. The others are averaged in, and the mean is unsound if they are the majority.", "The learned potential treated Tm as Lu. DFT has Tm with its 4f shell in the core, so the edges leave out any 4f levels.", "By our own rule, a cell is partly crystallised if its cations' strongest Bragg peak is over half a perfect crystal's. Glassy ones have 0.15 to 0.4 of it, and some lie between.", "The hybrid's gaps of these glasses can miss those of real films by about 2 eV either way. Silica's is 9.9 eV against a measured 8.9 (Afanas'ev and Stesmans, 2000).", "The quick quench leaves defects in some films, such as molecules of water, or silicon with under four anions."], "this_stack": {"electron_barrier_ev": 3.121, "hole_barrier_ev": 0.488, "r2scan_gap_at_one_k_point_ev": 1.344}, "mean_of_all_stacks": {"electron_barrier_ev": 3.063, "hole_barrier_ev": 0.546, "percent_with_a_gap": 100.0}, "partly_crystallised": true, "strongest_bragg_peak_of_the_cations": 0.589, "closest_pair_across_without_hydrogen": {"atoms": "S–O", "angstrom": 2.92}, "hydrogens_on_no_anion": 0, "oxygens_with_two_or_more_hydrogens": 0, "quench_ps": 13.8, "structure_from_learned_potential": {"lattice_angstrom": [[10.97, 0.0, 0.0], [-5.485, 9.5, 0.0], [0.0, 0.0, 22.828]], "sites_fractional": [["W", 0.1861, 0.6776, 0.057], ["S", 0.8519, 0.3436, 0.9891], ["S", 0.855, 0.3466, 0.1264], ["W", 0.3516, 0.0111, 0.0594], ["S", 0.0189, 0.6783, 0.9881], ["S", 0.0205, 0.6793, 0.1243], ["W", 0.1853, 0.1767, 0.0584], ["S", 0.8524, 0.8452, 0.989], ["S", 0.853, 0.8444, 0.1269], ["W", 0.3513, 0.5105, 0.0574], ["S", 0.0193, 0.1772, 0.9896], ["S", 0.0199, 0.1794, 0.1267], ["W", 0.5196, 0.8459, 0.0591], ["S", 0.1867, 0.5115, 0.988], ["S", 0.1861, 0.5123, 0.1257], ["W", 0.5205, 0.3461, 0.0591], ["S", 0.1875, 0.0126, 0.9892], ["S", 0.1852, 0.0109, 0.1272], ["W", 0.688, 0.6783, 0.0579], ["S", 0.3525, 0.3423, 0.9901], ["S", 0.3516, 0.3454, 0.1262], ["W", 0.8532, 0.0111, 0.0584], ["S", 0.5196, 0.6808, 0.9914], ["S", 0.5196, 0.6756, 0.1257], ["W", 0.6882, 0.1784, 0.0594], ["S", 0.3534, 0.8463, 0.9904], ["S", 0.3511, 0.8431, 0.1267], ["W", 0.8533, 0.5111, 0.057], ["S", 0.5209, 0.1779, 0.9934], ["S", 0.5201, 0.1795, 0.1277], ["W", 0.0197, 0.8461, 0.0573], ["S", 0.6857, 0.5105, 0.9894], ["S", 0.6893, 0.5129, 0.1263], ["W", 0.0198, 0.3451, 0.0575], ["S", 0.6864, 0.0114, 0.9905], ["S", 0.6863, 0.0112, 0.1275], ["Tm", 0.6835, 0.9668, 0.4553], ["Tm", 0.964, 0.2871, 0.4259], ["O", 0.5113, 0.3969, 0.2421], ["Tm", 0.5866, 0.7621, 0.6738], ["O", 0.6577, 0.8864, 0.3533], ["O", 0.1018, 0.5171, 0.4051], ["O", 0.9457, 0.4552, 0.6005], ["O", 0.7949, 0.558, 0.8389], ["O", 0.5336, 0.4013, 0.7839], ["O", 0.9428, 0.2806, 0.3313], ["O", 0.4753, 0.8703, 0.6551], ["Tm", 0.2823, 0.4377, 0.7206], ["O", 0.9575, 0.0636, 0.3777], ["O", 0.5014, 0.5263, 0.8832], ["Tm", 0.0299, 0.6776, 0.3995], ["O", 0.8729, 0.5013, 0.358], ["O", 0.3205, 0.9521, 0.5219], ["Tm", 0.588, 0.0811, 0.6884], ["O", 0.9774, 0.6993, 0.4891], ["O", 0.2111, 0.735, 0.6099], ["Tm", 0.0171, 0.2987, 0.8253], ["Tm", 0.4654, 0.1741, 0.5496], ["O", 0.4338, 0.6585, 0.7502], ["Tm", 0.0594, 0.498, 0.3056], ["O", 0.6776, 0.6195, 0.7024], ["O", 0.7271, 0.1474, 0.4082], ["Tm", 0.423, 0.7947, 0.3351], ["O", 0.1014, 0.8622, 0.8467], ["O", 0.6562, 0.5564, 0.5756], ["O", 0.2404, 0.7257, 0.8107], ["O", 0.9156, 0.5258, 0.2451], ["Y", 0.422, 0.8298, 0.5614], ["O", 0.8369, 0.3746, 0.4826], ["Tm", 0.3006, 0.5682, 0.4397], ["O", 0.0405, 0.9764, 0.5292], ["Tm", 0.3249, 0.9604, 0.8321], ["Tm", 0.9307, 0.1038, 0.6748], ["O", 0.1938, 0.7311, 0.3273], ["Tm", 0.4257, 0.5297, 0.2689], ["Y", 0.0872, 0.1977, 0.3022], ["O", 0.1782, 0.3265, 0.451], ["O", 0.3836, 0.9825, 0.7441], ["O", 0.4821, 0.542, 0.4612], ["O", 0.295, 0.5942, 0.5295], ["Y", 0.3949, 0.6645, 0.8433], ["O", 0.6, 0.4521, 0.3802], ["Tm", 0.6959, 0.3285, 0.4052], ["Y", 0.3774, 0.3171, 0.8488], ["O", 0.5819, 0.7638, 0.5691], ["O", 0.7613, 0.8224, 0.4633], ["O", 0.047, 0.248, 0.7418], ["O", 0.0723, 0.9974, 0.7027], ["O", 0.0743, 0.2707, 0.6077], ["Tm", 0.2941, 0.1098, 0.7054], ["Tm", 0.1131, 0.8298, 0.5561], ["Tm", 0.698, 0.3462, 0.812], ["O", 0.8398, 0.8354, 0.7764], ["Tm", 0.6657, 0.6293, 0.8018], ["O", 0.6889, 0.3173, 0.7188], ["Tm", 0.8284, 0.5212, 0.5486], ["O", 0.9246, 0.7196, 0.6047], ["Y", 0.7931, 0.7972, 0.558], ["O", 0.0096, 0.6674, 0.7244], ["O", 0.4164, 0.5934, 0.3561], ["Tm", 0.919, 0.4162, 0.697], ["O", 0.2788, 0.2048, 0.3417], ["Tm", 0.12, 0.1978, 0.5319], ["O", 0.9481, 0.0886, 0.8506], ["Tm", 0.0133, 0.6502, 0.8157], ["O", 0.8839, 0.7633, 0.3718], ["O", 0.7593, 0.1876, 0.8481], ["Y", 0.2405, 0.9955, 0.3148], ["O", 0.6611, 0.2675, 0.311], ["Tm", 0.7161, 0.4776, 0.2903], ["O", 0.8959, 0.1366, 0.501], ["O", 0.438, 0.8161, 0.4392], ["Y", 0.3862, 0.3233, 0.4235], ["O", 0.246, 0.4198, 0.8244], ["O", 0.1459, 0.5163, 0.6961], ["O", 0.4904, 0.2038, 0.4505], ["Tm", 0.5882, 0.4119, 0.6674], ["O", 0.8433, 0.0622, 0.2542], ["Tm", 0.4564, 0.5287, 0.555], ["O", 0.4948, 0.9184, 0.8624], ["Y", 0.8389, 0.8714, 0.2991], ["O", 0.1783, 0.9264, 0.4058], ["O", 0.3705, 0.3196, 0.6827], ["O", 0.4964, 0.1937, 0.865], ["O", 0.6649, 0.6526, 0.2905], ["Tm", 0.9807, 0.9283, 0.4341], ["Tm", 0.903, 0.7774, 0.6917], ["Tm", 0.8014, 0.2297, 0.5593], ["O", 0.3495, 0.2865, 0.5338], ["O", 0.3783, 0.5572, 0.6387], ["Tm", 0.0395, 0.9912, 0.8041], ["O", 0.6217, 0.7696, 0.8513], ["O", 0.6625, 0.3213, 0.5868], ["O", 0.1991, 0.4215, 0.2711], ["Tm", 0.6365, 0.6611, 0.3921], ["O", 0.9315, 0.4241, 0.7941], ["O", 0.6989, 0.9843, 0.7319], ["O", 0.4439, 0.734, 0.2475], ["Tm", 0.3889, 0.9851, 0.4332], ["Tm", 0.1613, 0.5103, 0.6027], ["Tm", 0.7187, 0.1154, 0.3175], ["O", 0.6032, 0.0477, 0.529], ["O", 0.4268, 0.109, 0.6381], ["O", 0.4469, 0.9981, 0.3388], ["Y", 0.2723, 0.7496, 0.7086], ["O", 0.8037, 0.1929, 0.6519], ["O", 0.264, 0.1235, 0.7993], ["Tm", 0.7311, 0.9699, 0.8204], ["O", 0.062, 0.9879, 0.2719], ["O", 0.8112, 0.8908, 0.643], ["H", 0.9415, 0.5626, 0.206], ["H", 0.4133, 0.7581, 0.2122], ["H", 0.4663, 0.302, 0.2274], ["H", 0.848, 0.0722, 0.2123], ["H", 0.5706, 0.6003, 0.9071], ["H", 0.5237, 0.9326, 0.9028], ["H", 0.5224, 0.1847, 0.9047], ["H", 0.7208, 0.1584, 0.8868]]}, "structure_after_r2scan": {"lattice_angstrom": [[10.97, 0.0, 0.0], [-5.485, 9.5, 0.0], [0.0, 0.0, 22.828]], "sites_fractional": [["W", 0.1722, 0.6928, 0.0579], ["S", 0.8381, 0.3588, 0.9903], ["S", 0.8398, 0.3593, 0.1285], ["W", 0.338, 0.0257, 0.0599], ["S", 0.0043, 0.6915, 0.9893], ["S", 0.0072, 0.6953, 0.126], ["W", 0.1725, 0.1921, 0.0597], ["S", 0.8396, 0.8601, 0.9888], ["S", 0.8396, 0.8584, 0.1272], ["W", 0.338, 0.5248, 0.0584], ["S", 0.0066, 0.1932, 0.9903], ["S", 0.0064, 0.1937, 0.1276], ["W", 0.5049, 0.8583, 0.0589], ["S", 0.1717, 0.5254, 0.989], ["S", 0.1723, 0.527, 0.1273], ["W", 0.5064, 0.361, 0.0606], ["S", 0.1741, 0.0278, 0.9897], ["S", 0.171, 0.0246, 0.1283], ["W", 0.6739, 0.6924, 0.0577], ["S", 0.3384, 0.3565, 0.991], ["S", 0.3383, 0.3602, 0.1284], ["W", 0.8396, 0.0255, 0.0588], ["S", 0.5044, 0.692, 0.99], ["S", 0.5075, 0.6907, 0.1262], ["W", 0.6735, 0.1929, 0.0603], ["S", 0.3388, 0.861, 0.9901], ["S", 0.3379, 0.8578, 0.1277], ["W", 0.8394, 0.5256, 0.0593], ["S", 0.5063, 0.1939, 0.9938], ["S", 0.5057, 0.193, 0.1294], ["W", 0.0063, 0.8605, 0.0577], ["S", 0.6732, 0.524, 0.9905], ["S", 0.6747, 0.5282, 0.1284], ["W", 0.0054, 0.3596, 0.0589], ["S", 0.673, 0.0267, 0.9911], ["S", 0.6712, 0.0239, 0.1279], ["Tm", 0.6876, 0.9715, 0.4501], ["Tm", 0.9685, 0.2968, 0.423], ["O", 0.505, 0.3887, 0.2437], ["Tm", 0.5857, 0.75, 0.6745], ["O", 0.6551, 0.8919, 0.3501], ["O", 0.1106, 0.5265, 0.3993], ["O", 0.9455, 0.4373, 0.6042], ["O", 0.8091, 0.5521, 0.8377], ["O", 0.5566, 0.3821, 0.7809], ["O", 0.9496, 0.2864, 0.3278], ["O", 0.4679, 0.8547, 0.6543], ["Tm", 0.2801, 0.4345, 0.7189], ["O", 0.9528, 0.0602, 0.3722], ["O", 0.4997, 0.4987, 0.8845], ["Tm", 0.0325, 0.6805, 0.3984], ["O", 0.8762, 0.5048, 0.3551], ["O", 0.3287, 0.9622, 0.5247], ["Tm", 0.5881, 0.0621, 0.6904], ["O", 0.9798, 0.6998, 0.4876], ["O", 0.21, 0.7346, 0.6068], ["Tm", 0.0199, 0.2801, 0.8246], ["Tm", 0.4707, 0.182, 0.551], ["O", 0.4657, 0.6236, 0.7567], ["Tm", 0.0622, 0.5016, 0.3014], ["O", 0.6868, 0.598, 0.6999], ["O", 0.7322, 0.1558, 0.4047], ["Tm", 0.4245, 0.8021, 0.3344], ["O", 0.1193, 0.8431, 0.8628], ["O", 0.6692, 0.5629, 0.5594], ["O", 0.2588, 0.7139, 0.8094], ["O", 0.9218, 0.5337, 0.2376], ["Y", 0.4277, 0.8293, 0.5593], ["O", 0.8485, 0.3786, 0.4811], ["Tm", 0.3051, 0.5715, 0.438], ["O", 0.0401, 0.9799, 0.5292], ["Tm", 0.3377, 0.9435, 0.8342], ["Tm", 0.9457, 0.0911, 0.6682], ["O", 0.1881, 0.7417, 0.319], ["Tm", 0.4311, 0.536, 0.268], ["Y", 0.0949, 0.1999, 0.3006], ["O", 0.1807, 0.328, 0.4468], ["O", 0.3891, 0.9743, 0.745], ["O", 0.482, 0.5409, 0.458], ["O", 0.3018, 0.5959, 0.5287], ["Y", 0.403, 0.6451, 0.8424], ["O", 0.6, 0.4539, 0.3747], ["Tm", 0.7014, 0.3361, 0.4048], ["Y", 0.3842, 0.3021, 0.8378], ["O", 0.5841, 0.7603, 0.5702], ["O", 0.7625, 0.8253, 0.4605], ["O", 0.0245, 0.2496, 0.7352], ["O", 0.0656, 0.9956, 0.7047], ["O", 0.0809, 0.2704, 0.6083], ["Tm", 0.2861, 0.0889, 0.708], ["Tm", 0.1164, 0.8344, 0.5524], ["Tm", 0.7175, 0.3357, 0.8148], ["O", 0.8325, 0.8231, 0.7762], ["Tm", 0.6689, 0.6134, 0.7988], ["O", 0.7032, 0.2911, 0.7229], ["Tm", 0.8388, 0.5202, 0.551], ["O", 0.9331, 0.7185, 0.6044], ["Y", 0.7934, 0.7931, 0.555], ["O", 0.0602, 0.7436, 0.7394], ["O", 0.4203, 0.6001, 0.3539], ["Tm", 0.9224, 0.3633, 0.6963], ["O", 0.2804, 0.2019, 0.3397], ["Tm", 0.1226, 0.202, 0.529], ["O", 0.9618, 0.07, 0.8472], ["Tm", 0.0316, 0.6406, 0.8196], ["O", 0.8871, 0.7666, 0.3697], ["O", 0.7789, 0.1767, 0.8534], ["Y", 0.2325, 0.9806, 0.3145], ["O", 0.6664, 0.2742, 0.3077], ["Tm", 0.7211, 0.4842, 0.2882], ["O", 0.9011, 0.1389, 0.4965], ["O", 0.4364, 0.8174, 0.4364], ["Y", 0.3889, 0.3242, 0.4201], ["O", 0.2467, 0.402, 0.8221], ["O", 0.1484, 0.5247, 0.6962], ["O", 0.4977, 0.2142, 0.4518], ["Tm", 0.5829, 0.3763, 0.6798], ["O", 0.8418, 0.0625, 0.25], ["Tm", 0.4634, 0.527, 0.5529], ["O", 0.5055, 0.8991, 0.8653], ["Y", 0.8403, 0.8785, 0.2985], ["O", 0.1802, 0.9276, 0.4078], ["O", 0.3633, 0.303, 0.6991], ["O", 0.5061, 0.1782, 0.8632], ["O", 0.6679, 0.6594, 0.2861], ["Tm", 0.9817, 0.9333, 0.4321], ["Tm", 0.9027, 0.7684, 0.6907], ["Tm", 0.8009, 0.2231, 0.5572], ["O", 0.3509, 0.2892, 0.5345], ["O", 0.38, 0.5465, 0.6392], ["Tm", 0.0397, 0.9489, 0.8095], ["O", 0.6332, 0.7487, 0.8606], ["O", 0.6699, 0.3212, 0.588], ["O", 0.2033, 0.4239, 0.2662], ["Tm", 0.6383, 0.6628, 0.3908], ["O", 0.9445, 0.4179, 0.7946], ["O", 0.6755, 0.9511, 0.7361], ["O", 0.4349, 0.7353, 0.2443], ["Tm", 0.3964, 0.9943, 0.4346], ["Tm", 0.1667, 0.5143, 0.602], ["Tm", 0.7254, 0.1235, 0.3142], ["O", 0.6037, 0.0458, 0.5233], ["O", 0.4436, 0.1284, 0.6438], ["O", 0.4432, 0.003, 0.3395], ["Y", 0.2605, 0.754, 0.705], ["O", 0.797, 0.1594, 0.6474], ["O", 0.2608, 0.0941, 0.8023], ["Tm", 0.7377, 0.946, 0.8209], ["O", 0.0623, 0.9894, 0.2675], ["O", 0.8083, 0.8761, 0.6441], ["H", 0.9762, 0.6294, 0.2243], ["H", 0.3666, 0.7374, 0.2185], ["H", 0.4557, 0.2959, 0.261], ["H", 0.8603, 0.0782, 0.2089], ["H", 0.5726, 0.5929, 0.8967], ["H", 0.5419, 0.9145, 0.9047], ["H", 0.5335, 0.1673, 0.902], ["H", 0.7374, 0.1428, 0.8915]]}, "definitions": "The barrier for holes is the channel's valence edge less the insulator's, and that for electrons is the insulator's conduction edge less the channel's. By our own rule, the glass's valence edge passes over one filled level for every 20 anions, which in oxides usually puts it 0.2 to 0.7 eV under the highest, and with nitrogen can put it further. Its conduction edge passes over up to as many empty levels that are spread over fewer than ten atoms.", "run_times": ["r²SCAN and HSE06 on the channel in our DFT code, 2 runs (3 to 12 atoms): 22 to 28 s each on 16 vCPUs (AMD EPYC, Intel Xeon).", "melt, quench and vibrations of the glass with PET-MAD, 6 runs (100 atoms): 1,908 to 2,593 s each on 4 vCPUs (AMD EPYC).", "r²SCAN relaxation of the glass in our DFT code, 6 runs (100 atoms): 196 to 420 s each on 16 vCPUs (AMD EPYC).", "levels of the glass in our DFT code, once with HSE06 and twice with dielectric-dependent PBE0, 6 runs (100 atoms): 284 to 430 s each on 16 vCPUs (AMD EPYC, Intel Xeon).", "melt and quench of the film with PET-MAD, 16 runs (122 atoms): 1,305 to 2,441 s each on 4 vCPUs (AMD EPYC).", "relaxation of the sheet on the film with PET-MAD and D3, 16 runs (158 atoms): 362 to 677 s each on 4 vCPUs (AMD EPYC, Intel Xeon).", "r²SCAN+rVV10 relaxation of the stack in our DFT code, 16 runs (158 atoms): 66 to 183 s each on 16 vCPUs (AMD EPYC, Intel Xeon)."]}